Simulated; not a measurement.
{"formula": "LiTlMoCl6", "space_group": "C2", "property": "orbital make-up of the electronic states", "method": {"name": "r²SCAN+U+rVV10 (U = 2.7 eV on Mo), with Löwdin's projections of the states", "program": "our DFT code", "known_error": "In our tests on eleven compounds of Cr to Ni, VASP's U, which acts on other orbitals than our DFT code's, gave the d states 1 to 9 points more of the valence edge, in one made the lowest empty state another band's, and moved the d states' centre up by up to 0.4 eV and the anion's p down by up to 0.6 in the five where those were compared, while another choice of orbitals often changes a share by 10 to 60% of itself."}, "notes": ["Our DFT code projects the states on free atoms' orbitals, made orthogonal by Löwdin's method, and our own script averages over energy, so counts and shares are approximate.", "A shell's centre is the mean energy of the middle 80% of its filled states, over all its element's atoms, and its marks are the means around their 10% and 90% points. Its count includes its share of the bonds, so a formally empty shell has one too.", "Energies are from the valence-band top, and states are counted down to −17 eV. A shell may have gaps between its marks, so its centre is a mean and needn't be a level. Weight in a distant band can pull a mark far out, and the centre too.", "The U lowers the filled states of the shell that it acts on and raises the empty ones, so these figures depend on its size.", "The shares of the highest filled and the lowest empty state are means over any states that are degenerate with them. Those within 0.3 eV can differ, since a flatter band nearby can outweigh that state.", "The rest of the states lies in shells that aren't named, such as most elements' outer s, or in no orbital, as between the atoms. Most metals' empty p shells aren't projected on, so their neighbours' counts and shares take in part of that weight.", "These states are calculated without spin–orbit coupling, which would split Tl 6p.", "The remaining notes are on the crystal's structure and ground state.", "r²SCAN+U+rVV10 can choose the wrong magnetic order, or give one to a crystal that really has none.", "With a U, an order of the d orbitals can distort a crystal far more than it really does."], "caution": "The crystal's structure or ground state is in some doubt; see the notes after the results.", "structure": {"cell": {"a": 6.485, "b": 11.06, "c": 6.738, "beta": 91.35}, "sites": [["Li", "2a", 0, 0, 0], ["Tl", "2b", 0, 0.324, 0.5], ["Mo", "2a", 0, 0.6593, 0], ["Cl", "4c", 0.1279, 0.8231, 0.2048], ["Cl", "4c", 0.179, 0.5218, 0.2102], ["Cl", "4c", 0.1986, 0.1472, 0.2072]], "relaxed_in": "r²SCAN+U+rVV10 (U = 2.7 eV on Mo)", "starting_structure": "a calculated one from the Alexandria database"}, "values": {"filled_shells": {"Tl 6s": {"electrons_per_atom": 1.9, "centre_eV": -3.07, "lower_mark_eV": -5.0, "upper_mark_eV": -0.5}, "Tl 6p": {"electrons_per_atom": 0.7, "centre_eV": null, "lower_mark_eV": null, "upper_mark_eV": -1.4}, "Mo 4d": {"electrons_per_atom": 4.4, "centre_eV": null, "lower_mark_eV": null, "upper_mark_eV": -0.6}, "Cl 3p": {"electrons_per_atom": 5.4, "centre_eV": -2.42, "lower_mark_eV": -4.3, "upper_mark_eV": -1.0}}, "shares_within_0.3_eV_of_the_valence_band_top_percent": {"Cl 3p": 59, "Mo 4d": 23, "Tl 6s": 15, "Tl 6p": 1, "the rest": 2}, "shares_within_0.3_eV_of_the_conduction_band_bottom_percent": {"Mo 4d": 65, "Cl 3p": 29, "Tl 6p": 2, "Tl 6s": 1, "the rest": 2}, "shares_of_the_highest_filled_state_percent": {"Cl 3p": 58, "Mo 4d": 22, "Tl 6s": 18, "the rest": 2}, "shares_of_the_lowest_empty_state_percent": {"Mo 4d": 69, "Cl 3p": 24, "Tl 6p": 5, "the rest": 2}, "other_spins_edge_below_the_valence_band_top_eV": 0.14, "other_spins_edge_above_the_conduction_band_bottom_eV": 1.3, "top_and_bottom_have_opposite_spins": false}, "ground_state": {"method": "r²SCAN+U+rVV10", "program": "our DFT code", "energy_above_hull_meV_per_atom": 65, "magnetic_order": "ferromagnetic", "kind_of_order_is_decided_in_this_method": false}, "notes_on_the_results": {"notes": ["Part of Tl 6p lies far down, among the s bands, which pull its lower mark down to −14.8 eV, and can pull its centre too, which comes out at −5.53 eV, so neither is given as a value.", "Part of Mo 4d lies far down, among the s bands, which pull its lower mark down to −7.9 eV, and can pull its centre too, which comes out at −3.51 eV, so neither is given as a value.", "The remaining notes are on the crystal's structure and ground state.", "The crystal's relaxation began in space group P312 with 9 atoms in the primitive cell, and didn't keep that symmetry.", "The magnetic order is undecided, since the lowest states are too close to rank with confidence.", "The gap depends on the order: in r²SCAN+U+rVV10 and on the same k-points, another state, with opposed spins and no net moment, has a gap that is 0.23 eV wider.", "The electrons with a U may settle in several states, and this is the lowest that a search found in this cell.", "The gap in r²SCAN+U+rVV10 may be too narrow, but a U on Mo or W can also open a gap in a crystal that is really a metal."]}, "run_times": {"this_property": ["Our DFT code, r²SCAN+U+rVV10 single point with density of states (9 atoms, 180 k-points, 900-point k-mesh for the density of states, spin-polarised): 97 s on 16 vCPUs (Intel Xeon)."]}}